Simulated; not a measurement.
{"formula": "Cu2SiTe2Se", "space_group": "Cmc2_1", "property": "refractive index and optical absorption", "method": {"name": "r²SCAN by independent particles, moved to HSE06's gap, without excitons, local fields, phonons or spin–orbit coupling", "program": "dft", "known_error": "In our tests on 54 crystals with direct gaps over 1.2 eV, it missed the refractive index measured below the gap by 3% on average, while Abbe numbers were about a quarter too high, and absorption near the edge was often only half the measured."}, "notes": ["If p, d or f levels of Te form a band edge, spin–orbit coupling mixes them, which can brighten a weak or forbidden transition, though not one that parity forbids, and can shrink the spread between polarisations.", "The onsets share the error of HSE06's gap. In our tests on 80 compounds of Cu or Ag, HSE06 missed the measured gap by 0.35 eV on average, and was usually too narrow.", "Coordinates of k are in the reciprocal axes of the conventional cell.", "The remaining notes are on the crystal's structure and ground state.", "r²SCAN puts Cu's and Ag's filled d levels too high, so such a compound's gap is typically 0.6 to 1.1 eV too narrow, and can close."], "caution": "Some of these results are doubtful; see the notes after them.", "structure": {"cell": {"a": 12.328, "b": 7.022, "c": 6.695}, "sites": [["Cu", "8b", 0.1559, 0.1746, 0], ["Si", "4a", 0, 0.3454, 0.4967], ["Te", "8b", 0.1651, 0.1727, 0.3803], ["Se", "4a", 0, 0.34, 0.8654]], "relaxed_in": "r²SCAN", "starting_structure": "a calculated one from the Alexandria database"}, "values": {"refractive_index_at_long_wavelengths": 3.32, "electronic_permittivity": 11.0, "refractive_index_at_589_nm": 3.38, "refractive_index_at_589_nm_by_polarisation": {"along a": 3.56, "along b": 3.45, "along c": 3.13}, "birefringence_at_long_wavelengths": 0.281, "birefringence_at_589_nm": 0.432, "abbe_number": null, "onset_of_direct_absorption_at_1_per_μm_eV": 1.29, "onset_above_band_gap_eV": 0.28, "onset_of_direct_absorption_at_10_per_μm_eV": 1.62, "direct_absorption_at_589_nm_per_μm": 17, "efficiency_of_an_ideal_solar_cell_0.5_μm_thick_by_direct_absorption_percent": 24.3}, "ground_state": {"method": "r²SCAN", "program": "dft", "energy_above_hull_meV_per_atom": 65, "magnetic_order": "none"}, "notes_on_the_results": {"notes": ["Every transition is moved up by 0.55 eV, which makes the least direct gap 1.20 eV, as in HSE06. The band gap in HSE06 is 1.01 eV, and without phonons nothing is absorbed between the two.", "The transition across r²SCAN's least direct gap, at a point near k = (0.99, 0.3, 0.17), is weak: its Kane energy 2|p|²/m is 0.06 eV, as a mean over polarisations (0.19 along a, 0.00 along b and 0.00 along c). The first transition at that point whose mean Kane energy is 1 eV or more lies 1.56 eV higher.", "Some polarisation reaches 1 per μm at 1.24 eV, and at 1.34 eV all of them do, a spread of 0.10 eV. By axis, it is first reached at 1.24 eV along a, 1.29 eV along b and 1.34 eV along c.", "Up to 8 eV, the mean ε₂, smoothed, has peaks of 8.7 at 1.8 eV, 11 at 4.0 eV and 8.9 at 6.7 eV.", "Light of 589 nm lies above the direct gap, so the index there is the real part of a complex one, which we haven't tested and which can change fast with the wavelength. The mean index rises by 0.0015 from 656 to 486 nm, for an Abbe number of 1542.7, which doesn't count, since the crystal absorbs at or near those wavelengths.", "Sunlight (AM1.5G) offers 47.4 mA/cm² above the band gap of 1.01 eV, of which a film 500 nm thick on a mirror, with no reflection at its front, absorbs 36.7 by direct transitions. With only the radiative loss of a perfect absorber with that gap, a film's efficiency would be 24.3%.", "Spin–orbit coupling, which is left out, narrows the least direct gap by 0.08 eV, and may move the onsets by as much."]}, "run_times": {"this_property": ["HSE06 single point with band energies (12 atoms, 64 k-points, bands at 3 k-points): 73 s on 16 vCPUs (AMD EPYC).", "r²SCAN single point with independent-particle optics, 2 runs (12 atoms, 120 k-points): 47 s (1 k-point for the optics, 19 empty bands) and 18 min (54 empty bands) on 4 vCPUs (AMD EPYC).", "Together these used 94 vCPU-minutes."]}}